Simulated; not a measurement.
{"formula": "YSc5N6", "space_group": "C2/m", "property": "infrared spectrum", "method": {"name": "r²SCAN, from the harmonic vibrations at Γ and the Born charges", "program": "dft", "known_error": "In our tests of r²SCAN on 200 measured infrared and Raman lines of 41 crystals, half of the frequencies were within 1.6% and nine in ten within 7%, soft ones worst, but no intensity was compared with a measurement."}, "notes": ["By symmetry, the optical modes are 7Ag + 8Bg, seen in Raman spectra alone; and 7Au + 11Bu, seen in infrared spectra alone.", "Only a few kinds of bond are examined in naming a mode's motion, so it may also stretch others.", "The lines are at their harmonic, transverse frequencies. Stability away from Γ wasn't calculated. Intensities are areas, averaged over directions and for a mole of the formula as it's written. A relative one has the largest as 100, and is null where symmetry forbids the line. Brackets give the direction of the field that is absorbed. Only the main shares of the kinetic energy are given."], "caution": "Some of these results are doubtful; see the notes after them.", "values": {"infrared_active_lines": 18, "strongest_line_cm-1": 234, "its_intensity_km_per_mol": 6730, "total_intensity_km_per_mol": 28222, "highest_polar_longitudinal_frequency_cm-1": 647, "lines": [{"frequency_cm-1": 186, "symmetry": "Bu (⊥ b)", "relative_intensity": 0, "raman_active": false, "kinetic_energy": "Sc 63%, Y 36%"}, {"frequency_cm-1": 190, "symmetry": "Au (∥ b)", "relative_intensity": 0, "raman_active": false, "kinetic_energy": "Sc 70%, Y 30%"}, {"frequency_cm-1": 203, "symmetry": "Bu (⊥ b)", "relative_intensity": 7, "raman_active": false, "kinetic_energy": "Sc 54%, Y 41%"}, {"frequency_cm-1": 204, "symmetry": "Bg", "relative_intensity": null, "raman_active": true, "kinetic_energy": "Sc 97%"}, {"frequency_cm-1": 226, "symmetry": "Bu (⊥ b)", "relative_intensity": 46, "raman_active": false, "kinetic_energy": "Sc 63%, N 31%"}, {"frequency_cm-1": 234, "symmetry": "Bu (⊥ b)", "relative_intensity": 100, "raman_active": false, "kinetic_energy": "N 68%, Sc 19%", "motion": "stretches Sc–N"}, {"frequency_cm-1": 237, "symmetry": "Au (∥ b)", "relative_intensity": 96, "raman_active": false, "kinetic_energy": "N 58%, Sc 42%", "motion": "stretches Sc–N"}, {"frequency_cm-1": 240, "symmetry": "Bg", "relative_intensity": null, "raman_active": true, "kinetic_energy": "Sc 97%"}, {"frequency_cm-1": 249, "symmetry": "Bu (⊥ b)", "relative_intensity": 82, "raman_active": false, "kinetic_energy": "N 47%, Sc 45%", "motion": "stretches Sc–N"}, {"frequency_cm-1": 263, "symmetry": "Ag", "relative_intensity": null, "raman_active": true, "kinetic_energy": "Sc 94%"}, {"frequency_cm-1": 267, "symmetry": "Au (∥ b)", "relative_intensity": 26, "raman_active": false, "kinetic_energy": "Sc 48%, Y 32%, N 20%"}, {"frequency_cm-1": 276, "symmetry": "Bg", "relative_intensity": null, "raman_active": true, "kinetic_energy": "Sc 93%"}, {"frequency_cm-1": 295, "symmetry": "Bu (⊥ b)", "relative_intensity": 10, "raman_active": false, "kinetic_energy": "Sc 62%, Y 28%"}, {"frequency_cm-1": 335, "symmetry": "Au (∥ b)", "relative_intensity": 10, "raman_active": false, "kinetic_energy": "Sc 78%"}, {"frequency_cm-1": 343, "symmetry": "Bu (⊥ b)", "relative_intensity": 11, "raman_active": false, "kinetic_energy": "Sc 73%"}, {"frequency_cm-1": 349, "symmetry": "Bg", "relative_intensity": null, "raman_active": true, "kinetic_energy": "Sc 86%"}, {"frequency_cm-1": 359, "symmetry": "Ag", "relative_intensity": null, "raman_active": true, "kinetic_energy": "Sc 97%"}, {"frequency_cm-1": 398, "symmetry": "Bg", "relative_intensity": null, "raman_active": true, "kinetic_energy": "N 97%", "motion": "stretches Sc–N"}, {"frequency_cm-1": 406, "symmetry": "Ag", "relative_intensity": null, "raman_active": true, "kinetic_energy": "N 96%", "motion": "stretches Sc–N"}, {"frequency_cm-1": 411, "symmetry": "Bu (⊥ b)", "relative_intensity": 4, "raman_active": false, "kinetic_energy": "N 86%"}, {"frequency_cm-1": 429, "symmetry": "Au (∥ b)", "relative_intensity": 3, "raman_active": false, "kinetic_energy": "N 96%", "motion": "stretches Sc–N"}, {"frequency_cm-1": 440, "symmetry": "Bu (⊥ b)", "relative_intensity": 3, "raman_active": false, "kinetic_energy": "Sc 91%"}, {"frequency_cm-1": 447, "symmetry": "Bg", "relative_intensity": null, "raman_active": true, "kinetic_energy": "N 85%, Sc 15%"}, {"frequency_cm-1": 461, "symmetry": "Ag", "relative_intensity": null, "raman_active": true, "kinetic_energy": "N 96%"}, {"frequency_cm-1": 475, "symmetry": "Bg", "relative_intensity": null, "raman_active": true, "kinetic_energy": "N 94%"}, {"frequency_cm-1": 483, "symmetry": "Bu (⊥ b)", "relative_intensity": 10, "raman_active": false, "kinetic_energy": "N 96%"}, {"frequency_cm-1": 497, "symmetry": "Bu (⊥ b)", "relative_intensity": 6, "raman_active": false, "kinetic_energy": "N 98%", "motion": "stretches Y–N and Sc–N"}, {"frequency_cm-1": 501, "symmetry": "Bg", "relative_intensity": null, "raman_active": true, "kinetic_energy": "N 99%", "motion": "stretches Y–N and Sc–N"}, {"frequency_cm-1": 544, "symmetry": "Au (∥ b)", "relative_intensity": 0, "raman_active": false, "kinetic_energy": "N 98%", "motion": "stretches Sc–N"}, {"frequency_cm-1": 551, "symmetry": "Ag", "relative_intensity": null, "raman_active": true, "kinetic_energy": "N 99%", "motion": "stretches Sc–N"}, {"frequency_cm-1": 569, "symmetry": "Ag", "relative_intensity": null, "raman_active": true, "kinetic_energy": "N 100%"}, {"frequency_cm-1": 569, "symmetry": "Au (∥ b)", "relative_intensity": 4, "raman_active": false, "kinetic_energy": "N 99%"}, {"frequency_cm-1": 643, "symmetry": "Ag", "relative_intensity": null, "raman_active": true, "kinetic_energy": "N 100%"}]}, "structure": {"cell": {"a": 5.6, "b": 9.701, "c": 5.595, "beta": 109.46}, "sites": [["Y", "2a", 0, 0, 0], ["Sc", "2d", 0, 0.5, 0.5], ["Sc", "4g", 0, 0.3337, 0], ["Sc", "4h", 0, 0.1689, 0.5], ["N", "4i", 0.2582, 0, 0.7446], ["N", "8j", 0.2434, 0.3284, 0.7453]], "relaxed_in": "r²SCAN", "starting_structure": "a calculated one from the Alexandria database"}, "ground_state": {"method": "r²SCAN", "program": "dft", "energy_above_hull_meV_per_atom": 39, "magnetic_order": "none"}, "notes_on_the_results": {"notes": ["The second strongest line, at 237 cm⁻¹, is 96% as strong as the strongest, so a small error could make them change places.", "The Born charges, as means over directions and each element's atoms, are 4.51 for Y, 4.13 for Sc and −4.19 for N.", "The remaining notes are on the crystal's structure and ground state.", "In r²SCAN, a gap as narrow as this crystal's is often half the real one, or less."]}, "run_times": {"this_property": ["r²SCAN DFPT Γ-point phonons, permittivity and Born charges with their ground state (12 atoms, 180 k-points, 8×8×8 k-mesh for the density and further k-points of its own for the field's response): 1.9 min on 16 vCPUs (AMD EPYC)."]}}